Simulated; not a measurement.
{"formula": "C2H3F2NO", "space_group": "P2_1/c", "property": "orbital make-up of the electronic states", "method": {"name": "r²SCAN+rVV10, with Löwdin's projections of the states", "program": "our DFT code", "known_error": "In our tests on 61 crystals, our DFT code and VASP agreed within 0.05 eV on a centre and 1 point on a share nine times in ten, but another choice of orbitals often changes a share by 10 to 60% of itself, and typically moves a centre by 0.1 eV, or by 0.3 for an early metal's d and 0.7 for a metal's p."}, "notes": ["Our DFT code projects the states on free atoms' orbitals, made orthogonal by Löwdin's method, and our own script averages over energy, so counts and shares are approximate.", "A shell's centre is the mean energy of the middle 80% of its filled states, over all its element's atoms, and its marks are the means around their 10% and 90% points. Its count includes its share of the bonds, so a formally empty shell has one too.", "What a shell has below the lowest energy that is counted, as in the 2s bands of N, O and F, is left out, so its count can be short.", "Energies are from the valence-band top, and states are counted down to −12 eV. A shell may have gaps between its marks, so its centre is a mean and needn't be a level. Weight in a distant band can pull a mark far out, and the centre too.", "The shares of the highest filled and the lowest empty state are means over any states that are degenerate with them. Those within 0.3 eV can differ, since a flatter band nearby can outweigh that state.", "The rest of the states lies in shells that aren't named, such as most elements' outer s, or in no orbital, as between the atoms.", "The remaining notes are on the crystal's structure and ground state.", "In a crystal of molecules, the gap in r²SCAN+rVV10 was typically 35 to 45% narrower than by G₀W₀ in our tests."], "values": {"filled_shells": {"C 2p": {"electrons_per_atom": 1.9, "centre_eV": -6.05, "lower_mark_eV": -8.6, "upper_mark_eV": -2.2}, "H 1s": {"electrons_per_atom": 0.5, "centre_eV": -6.34, "lower_mark_eV": -9.1, "upper_mark_eV": -2.3}, "O 2p": {"electrons_per_atom": 4.7, "centre_eV": -2.43, "lower_mark_eV": -6.2, "upper_mark_eV": -0.1}, "N 2p": {"electrons_per_atom": 4.1, "centre_eV": -4.78, "lower_mark_eV": -8.9, "upper_mark_eV": -0.4}, "F 2p": {"electrons_per_atom": 5.2, "centre_eV": -4.84, "lower_mark_eV": -8.0, "upper_mark_eV": -2.7}}, "shares_within_0.3_eV_of_the_valence_band_top_percent": {"O 2p": 64, "N 2p": 12, "C 2p": 11, "F 2p": 8, "H 1s": 1, "the rest": 3}, "shares_within_0.3_eV_of_the_conduction_band_bottom_percent": {"C 2p": 49, "N 2p": 16, "O 2p": 15, "H 1s": 7, "F 2p": 3, "the rest": 9}, "shares_of_the_highest_filled_state_percent": {"O 2p": 61, "N 2p": 13, "C 2p": 12, "F 2p": 9, "H 1s": 1, "the rest": 3}, "shares_of_the_lowest_empty_state_percent": {"C 2p": 50, "N 2p": 16, "O 2p": 13, "H 1s": 9, "F 2p": 3, "the rest": 9}}, "structure": {"cell": {"a": 5.107, "b": 11.815, "c": 6.997, "beta": 130.69}, "sites": [["C", "4e", 0.1095, 0.1802, 0.4605], ["C", "4e", 0.2659, 0.1018, 0.6862], ["H", "4e", 0.1603, 0.2309, 0.0145], ["H", "4e", 0.3031, 0.5132, 0.5477], ["H", "4e", 0.3041, 0.5784, 0.7746], ["O", "4e", 0.1022, 0.0824, 0.7568], ["N", "4e", 0.4208, 0.5639, 0.7025], ["F", "4e", 0.2376, 0.6644, 0.2136], ["F", "4e", 0.2439, 0.1552, 0.3486]], "relaxed_in": "r²SCAN+rVV10", "starting_structure": "a measured one from the Crystallography Open Database"}, "ground_state": {"method": "r²SCAN+rVV10", "program": "our DFT code", "energy_above_hull_meV_per_atom": 193, "magnetic_order": "none"}, "notes_on_the_results": {"notes": ["The remaining notes are on the crystal's structure and ground state.", "Its volume ends 12% smaller and its cell's b ends 8% shorter than in the measured structure from which it began. The calculation leaves out thermal and zero-point expansion."]}, "run_times": {"this_property": ["Our DFT code, r²SCAN+rVV10 single point with density of states (36 atoms, 75 k-points, 605-point k-mesh for the density of states): 48 s on 16 vCPUs (AMD EPYC)."]}}